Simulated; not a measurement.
{"formula": "LiNbO2F2", "space_group": "P2_1/c", "property": "band gap", "method": {"name": "HSE06, without phonons or spin–orbit coupling, but for the values that name the coupling", "program": "dft"}, "notes": ["HSE06's band edges were sought on its k-mesh, at points where the ground state's bands lie at or near their edges, and where its own levels pointed to a narrower gap. So a place that symmetry doesn't fix is usually taken from those bands, and is only rough.", "Coordinates of k are in the reciprocal axes of the conventional cell."], "structure": {"cell": {"a": 7.449, "b": 5.031, "c": 7.406, "beta": 102.43}, "sites": [["Li", "4e", 0.1487, 0.2395, 0.3341], ["Nb", "4e", 0.3323, 0.7325, 0.1619], ["O", "4e", 0.3052, 0.605, 0.929], ["O", "4e", 0.4433, 0.0743, 0.8016], ["F", "4e", 0.0892, 0.5778, 0.1925], ["F", "4e", 0.1889, 0.0644, 0.0825]], "relaxed_in": "r²SCAN", "starting_structure": "a calculated one from the Materials Project"}, "values": {"band_gap_eV": 5.09, "gap_type": "indirect", "valence_top_at": "near k = (0.47, 0.46, 0.01)", "conduction_bottom_at": "zone-boundary point k = (0.5, 0, 0)", "least_direct_gap_eV": 5.18, "least_direct_gap_at": "near k = (0.4, 0, 0.4)", "band_gap_with_spin_orbit_eV": 5.09}, "ground_state": {"method": "r²SCAN", "program": "dft", "energy_above_hull_meV_per_atom": 9, "band_gap_eV": 4.0, "magnetic_order": "none"}, "notes_on_the_results": {"notes": ["Spin–orbit coupling doesn't change the gap in r²SCAN on this structure, and so is taken not to change HSE06's."], "on_the_method": {"known_error": "In our tests on 35 oxides of early transition metals to which it gave over 4 eV, HSE06's gap was always wider than the measured one, mostly an edge of absorption, by 1.0 eV on average."}}, "run_times": {"this_property": ["HSE06 single point with band energies (24 atoms, 24 k-points, bands at 7 k-points): 23 s on 16 vCPUs (Intel Xeon).", "r²SCAN+SOC single point with band energies (24 atoms, 36 k-points, with a search for the band edges over many further k-points): 25 s on 16 vCPUs (Intel Xeon).", "Together these used 13 vCPU-minutes.", "Of these, the runs added for a study of the band edges with spin–orbit coupling (methods run: r²SCAN+SOC) used 6.7 vCPU-minutes.", "A calculation may also rest on runs that weren't added for it."]}}